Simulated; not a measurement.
{"formula": "Zr2CrIr2CuAl2", "space_group": "P-4m2", "property": "magnetic ground state among collinear orders", "method": {"name": "r²SCAN", "program": "dft", "known_error": "On metals of V to Ni other than oxides and halides in our tests, it told rightly whether a magnet has a net moment or is an antiferromagnet in 82 of 96, made strong magnets' net moments 14% too large on average, and gave moments to 13 of 22 that have no magnetic order. Its competing phases and elements may have used any of our builds. Put on one zero, their energies agreed within 0.13 meV per atom in nine of ten, but about one magnetic run in fifty ended in another state."}, "notes": ["The moments are spins alone, and a site's is that within a sphere whose radius is about 0.4 of its atom's shortest bond.", "A label such as Ir1 counts that element's sites, in the structure's order.", "The values with spin–orbit coupling rest on a further run, with no atom moved and the spins started along c. All the others leave it out.", "The polarisation is averaged over about 0.1 eV.", "r²SCAN puts the magnetic metals Cr, Fe and Co too low in energy beside many of their compounds, so one that has been made can seem unstable, most of all where that element is among its competing phases.", "r²SCAN can give a metal moments that are too large, or that the real one lacks, and can choose the wrong order."], "caution": "Some of these results are doubtful; see the notes after them.", "values": {"magnetic_order": "ferromagnetic", "kind_of_order_is_decided_in_this_method": true, "net_moment_μB_per_formula_unit": 3.0, "magnetisation_T": 0.28, "site_moments_μB": {"Zr": -0.08, "Cr": 3.18, "Ir1": -0.05, "Ir2": 0.12, "Cu": -0.04, "Al": -0.04}, "spin_polarisation_at_fermi_level_percent": 99, "whole_band_gap_of_the_insulating_spin_eV": 0.37, "with_spin_orbit": {"sizes_of_spin_moments_μB": {"Cr": 3.19}, "net_spin_moment_μB_per_formula_unit": 3.0}, "without_it_on_the_same_k_points": {"sizes_of_spin_moments_μB": {"Cr": 3.19}, "net_spin_moment_μB_per_formula_unit": 3.0}, "list_of_orders": [{"order": "parallel spins", "energy_meV_per_magnetic_atom": 0}, {"order": "spins opposed in 1/4 of the Cr–Cr pairs at 4.37 Å and none at 6.59 Å", "energy_meV_per_magnetic_atom": 13.8}, {"order": "spins opposed in half of the Cr–Cr pairs at 4.37 Å and none at 6.59 Å", "energy_meV_per_magnetic_atom": 17.2}, {"order": "spins opposed in half of the Cr–Cr pairs at 4.37 Å and all at 6.59 Å", "energy_meV_per_magnetic_atom": 76}, {"order": "spins opposed in all of the Cr–Cr pairs at 4.37 Å and none at 6.59 Å", "energy_meV_per_magnetic_atom": 109}]}, "structure": {"cell": {"a": 4.38, "c": 6.564}, "sites": [["Zr", "2g", 0, 0.5, 0.2555], ["Cr", "1a", 0, 0, 0], ["Ir", "1b", 0.5, 0.5, 0], ["Ir", "1d", 0, 0, 0.5], ["Cu", "1c", 0.5, 0.5, 0.5], ["Al", "2g", 0, 0.5, 0.7421]], "relaxed_in": "r²SCAN", "starting_structure": "a calculated one from the Open Quantum Materials Database"}, "ground_state": {"method": "r²SCAN", "program": "dft", "energy_above_hull_meV_per_atom": 72}, "notes_on_the_results": {"notes": ["By their coarse meshes of k-points, the list's energies can be several meV off.", "This is the lowest state found from seven collinear starts. The list's distances and energies, per Cr, are from rougher runs with fewer k-points, on the structure relaxed from parallel spins. With the two compared states relaxed and with the full k-points, the best other state of short period (spins opposed in half of the pairs at 4.37 Å and none at 6.59 Å) lies 13.8 meV per Cr higher. An order that turns over less often, as with two layers up and two down, or unevenly, as with one spin in four, lies closer to parallel spins, at +11.4 meV per Cr with the full k-points, but isn't counted as the best other state. The list leaves out further states, from +114 up.", "It is a half-metal, with its gap in the minority spin."]}}